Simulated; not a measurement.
{"formula": "Cu5ZnSi", "space_group": "Cmcm", "property": "relaxed structure and formation energy", "method": {"name": "r²SCAN", "program": "dft", "known_error": "On alloys and other crystals with few anions or none in our tests, it missed measured formation enthalpies by 0.05 eV per atom and volumes by 1.5% on average. Its competing phases and elements may have used any of our builds. Put on one zero, their energies agreed within 0.13 meV per atom in nine of ten, but about one magnetic run in fifty ended in another state."}, "notes": ["A learned potential took the relaxation's first steps, and DFT finished it. No distortion of lower symmetry was looked for, except any that an order of spins or orbitals brings, so the crystal may be unstable against one.", "The hull is built from a list of measured and predicted phases of these elements, in the same method. Most of those were relaxed by a learned potential and then loosely by DFT, which in a few left the potential's cell as it was.", "In our tests the cohesive energies of 22 transition metals missed by 0.4 eV per atom on average, and a compound carries its elements' errors in proportion.", "The states at the Fermi level are averaged over about 0.1 eV.", "A label such as Cu1 counts that element's sites, in the structure's order.", "The formation energy is relative to fcc Cu, hcp Zn and diamond Si.", "Our list of phases has no other structure of this formula, so none was compared."], "structure": {"cell": {"a": 6.602, "b": 5.424, "c": 9.652}, "sites": [["Cu", "4c", 0, 0.0689, 0.25], ["Cu", "16h", 0.2057, 0.3494, 0.111], ["Zn", "4c", 0, 0.6345, 0.25], ["Si", "4a", 0, 0, 0]], "relaxed_in": "r²SCAN", "before_relaxation": {"source": "a calculated one from the Alexandria database", "space_group": "Cmcm", "cell": {"a": 6.649, "b": 5.604, "c": 9.611}, "sites": [["Cu", "4c", 0, 0.0712, 0.25], ["Cu", "16h", 0.2016, 0.3556, 0.11], ["Zn", "4c", 0, 0.6446, 0.25], ["Si", "4a", 0, 0, 0]]}}, "values": {"formation_energy_eV_per_atom": -0.027, "energy_above_hull_meV_per_atom": 62, "cohesive_energy_eV_per_atom": 3.69, "band_gap_eV": 0.0, "states_at_fermi_level_per_eV_per_atom": 0.2, "unenhanced_sommerfeld_coefficient_mJ_per_K2_per_mol_of_atoms": 0.46, "density_g_per_cm3": 7.9, "volume_Å3_per_atom": 12.34, "magnetic_order": "none", "dimensions_of_bonding": 3, "is_polar": false, "nearest_neighbours_Å": {"Cu–Si": 2.36, "Cu–Zn": 2.36}, "neighbours": {"Cu1": "1 Zn at 2.36 Å, 8 Cu (4 at 2.44 and 4 at 2.64 Å) and 2 Si at 2.44 Å", "Cu2": "2 Si at 2.36 and 2.57 Å, 8 Cu at 2.44 to 2.77 Å and 2 Zn at 2.46 and 2.63 Å", "Zn": "9 Cu (1 at 2.36, 4 at 2.46 and 4 at 2.63 Å)", "Si": "10 Cu (4 at 2.36, 2 at 2.44 and 4 at 2.57 Å)"}, "shortest_distances_of_other_pairs_Å": {"Zn–Si": 3.12}, "lowest_mixture_of_other_formulas": [{"formula": "Cu4Si", "space_group": "P2_13", "share_of_atoms": 0.714, "formation_energy_eV_per_atom": -0.081, "structure_is_from": "our own calculations"}, {"formula": "Cu5Zn8", "space_group": "I-43m", "share_of_atoms": 0.196, "formation_energy_eV_per_atom": -0.126, "structure_is_from": "the Materials Project"}, {"formula": "Cu3Zn", "space_group": "Pm-3m", "share_of_atoms": 0.09, "formation_energy_eV_per_atom": -0.076, "structure_is_by_analogy": true}], "energy_above_that_mixture_meV_per_atom": 62}, "notes_on_the_results": {"notes": ["No lower state came from starting with parallel spins."]}, "run_times": {"relaxation_and_ground_state": ["The learned potential PET-MAD, first guess at the structure, which DFT may not use (14 atoms): 11 s on 4 vCPUs (AMD EPYC).", "r²SCAN single point, 4 runs (14 atoms): from 13 s to 43 s (both of those: 192 k-points, spin-polarised, light settings) on 4 vCPUs, summing to 94 s.", "r²SCAN single point (14 atoms, 486 k-points): 8 s on 16 vCPUs (AMD EPYC).", "r²SCAN relaxation (14 atoms, 288 k-points, 5 steps): 15 s on 16 vCPUs (AMD EPYC).", "r²SCAN single point with band energies (14 atoms, 288 k-points, bands at 213 k-points): 11 s on 16 vCPUs (AMD EPYC).", "Together these used 16 vCPU-minutes."]}}